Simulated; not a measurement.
{"formula": "AlF3", "space_group": "R-3c", "property": "band gap", "method": {"name": "HSE06, without phonons or spin–orbit coupling, but for the values that name the coupling", "program": "dft", "known_error": "In our tests on 19 halides to which it gave over 6 eV, HSE06 was 2 eV narrower than the measured gap on average."}, "structure": {"cell": {"a": 4.883, "c": 12.482}, "sites": [["Al", "6b", 0, 0, 0], ["F", "18e", 0.4134, 0, 0.25]], "relaxed_in": "r²SCAN", "starting_structure": "a measured one from the Crystallography Open Database"}, "values": {"band_gap_eV": 10.52, "gap_type": "direct", "valence_top_at": "Γ", "conduction_bottom_at": "Γ", "least_direct_gap_eV": 10.52, "band_gap_with_spin_orbit_eV": 10.51}, "measured": ["Measured: band gap 11.0 eV (approximate value)."], "ground_state": {"method": "r²SCAN", "program": "dft", "energy_above_hull_meV_per_atom": 0, "band_gap_eV": 9.08, "magnetic_order": "none"}, "notes_on_the_results": {"notes": ["The gap with spin–orbit coupling is HSE06's, less the 0.01 eV that the coupling takes from the gap in r²SCAN on this structure."]}, "run_times": {"this_property": ["HSE06 single point with band energies (8 atoms, 4×4×4 k-mesh, bands at 1 k-point): 9 s on 16 vCPUs (AMD EPYC).", "r²SCAN+SOC single point with band energies (8 atoms, 5×5×5 k-mesh, with a search for the band edges): 7 s on 16 vCPUs (AMD EPYC).", "Together these used 4.3 vCPU-minutes.", "Of these, the runs added for a study of the band edges with spin–orbit coupling used 1.9 vCPU-minutes."]}}